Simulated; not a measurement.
{"formula": "LaMgReO6", "space_group": "P312", "property": "orbital make-up of the electronic states", "method": {"name": "r²SCAN, with Löwdin's projections of the states", "program": "our DFT code", "known_error": "In our tests on 61 crystals, our DFT code and VASP agreed within 0.05 eV on a centre and 1 point on a share nine times in ten, but another choice of orbitals often changes a share by 10 to 60% of itself, and typically moves a centre by 0.1 eV, or by 0.3 for an early metal's d and 0.7 for a metal's p."}, "notes": ["Our DFT code projects the states on free atoms' orbitals, made orthogonal by Löwdin's method, and our own script averages over energy, so counts and shares are approximate.", "A shell's centre is the mean energy of the middle 80% of its filled states, over all its element's atoms, and its marks are the means around their 10% and 90% points. Its count includes its share of the bonds, so a formally empty shell has one too.", "What a shell has below the lowest energy that is counted, as in the 2s bands of N, O and F, is left out, so its count can be short.", "Energies are from the valence-band top, and states are counted down to −12 eV. A shell may have gaps between its marks, so its centre is a mean and needn't be a level. Weight in a distant band can pull a mark far out, and the centre too.", "The shares of the highest filled and the lowest empty state are means over any states that are degenerate with them. Those within 0.3 eV can differ, since a flatter band nearby can outweigh that state.", "The rest of the states lies in shells that aren't named, such as most elements' outer s, or in no orbital, as between the atoms. Most metals' empty p shells aren't projected on, so their neighbours' counts and shares take in part of that weight.", "The d shell of La is wide enough to take in part of the neighbours' states, so its weight in the filled states can be too high.", "The f shell of La is empty in the free atom, so its count is mixed in from other states, and its weight in the filled states depends much on the projection.", "These states are calculated without spin–orbit coupling, which would split Re 5d.", "The remaining notes are on the crystal's structure and ground state.", "The gap in r²SCAN is typically 20 to 30% too narrow, by our tests."], "structure": {"cell": {"a": 5.2, "c": 5.117}, "sites": [["La", "1a", 0, 0, 0], ["Mg", "1d", "1/3", "2/3", 0.5], ["Re", "1f", "2/3", "1/3", 0.5], ["O", "6l", 0.3843, 0.0258, 0.7092]], "relaxed_in": "r²SCAN", "starting_structure": "a calculated one from the Alexandria database"}, "values": {"filled_shells": {"La 5d": {"electrons_per_atom": 1.0, "centre_eV": -2.61, "lower_mark_eV": -5.1, "upper_mark_eV": -0.6}, "La 4f": {"electrons_per_atom": 0.2, "centre_eV": -1.4, "lower_mark_eV": -4.1, "upper_mark_eV": -0.3}, "Re 5d": {"electrons_per_atom": 3.7, "centre_eV": -4.73, "lower_mark_eV": -5.2, "upper_mark_eV": -3.6}, "O 2p": {"electrons_per_atom": 4.9, "centre_eV": -1.93, "lower_mark_eV": -4.8, "upper_mark_eV": -0.3}}, "shares_within_0.3_eV_of_the_valence_band_top_percent": {"O 2p": 96, "La 5d": 1, "La 4f": 1, "the rest": 2}, "shares_within_0.3_eV_of_the_conduction_band_bottom_percent": {"Re 5d": 56, "O 2p": 28, "La 5d": 11, "La 4f": 1, "the rest": 4}, "shares_of_the_highest_filled_state_percent": {"O 2p": 97, "La 4f": 1, "the rest": 2}, "shares_of_the_lowest_empty_state_percent": {"Re 5d": 59, "O 2p": 23, "La 5d": 13, "the rest": 5}}, "ground_state": {"method": "r²SCAN", "program": "our DFT code", "energy_above_hull_meV_per_atom": 29, "magnetic_order": "none"}, "run_times": {"this_property": ["Our DFT code, r²SCAN single point with density of states (9 atoms, 180 k-points, 1,584-point k-mesh for the density of states): 22 s on 16 vCPUs (Intel Xeon)."]}}